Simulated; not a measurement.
{"formula": "V3Ru2Rh", "space_group": "P4/mmm", "property": "orbital make-up of the electronic states", "method": {"name": "r²SCAN, with Löwdin's projections of the states", "program": "our DFT code", "known_error": "In our tests on 61 crystals, our DFT code and VASP agreed within 0.05 eV on a centre and 1 point on a share nine times in ten, but another choice of orbitals often changes a share by 10 to 60% of itself, and typically moves a centre by 0.1 eV, or by 0.3 for an early metal's d and 0.7 for a metal's p."}, "notes": ["Our DFT code projects the states on free atoms' orbitals, made orthogonal by Löwdin's method, and our own script averages over energy, so counts and shares are approximate.", "A shell's centre is the mean energy of the middle 80% of its filled states, over all its element's atoms, and its marks are the means around their 10% and 90% points. Its count includes its share of the bonds, so a formally empty shell has one too.", "Energies are from the Fermi level, and states are counted down to −12 eV, or −17 for V 3d. A shell may have gaps between its marks, so its centre is a mean and needn't be a level. Weight in a distant band can pull a mark far out, and the centre too.", "Densities of states are of both spins, and are converged to about 5%, except beside narrow peaks and in dips. Those at the Fermi level are averaged over about 0.1 eV, so beside a steep edge they take in its tail.", "The rest of the states lies in shells that aren't named, such as most elements' outer s, or in no orbital, as between the atoms. Most metals' empty p shells aren't projected on, so their neighbours' counts and shares take in part of that weight.", "The remaining notes are on the crystal's structure and ground state.", "r²SCAN can give a metal moments that are too large, or that the real one lacks, and can choose the wrong order."], "values": {"filled_shells": {"V 3d": {"electrons_per_atom": 3.8, "centre_eV": -2.52, "lower_mark_eV": -4.9, "upper_mark_eV": -0.3}, "Ru 4d": {"electrons_per_atom": 7.3, "centre_eV": -3.55, "lower_mark_eV": -5.2, "upper_mark_eV": -1.7}, "Rh 4d": {"electrons_per_atom": 8.3, "centre_eV": -3.55, "lower_mark_eV": -5.1, "upper_mark_eV": -1.5}}, "states_at_the_fermi_level_per_eV_per_atom": 1.08, "mean_states_per_eV_per_atom_in_ranges_from_the_fermi_level": {"−1.5 to 0 eV": 0.65, "−0.3 to 0 eV": 1.0, "0 to 0.3 eV": 1.06, "0 to 1.5 eV": 1.72}, "shares_at_the_fermi_level_percent": {"V 3d": 66, "Ru 4d": 21, "Rh 4d": 9, "the rest": 5}, "states_at_the_fermi_level_per_eV_per_atom_of_its_element": {"V 3d": 1.41, "Ru 4d": 0.68, "Rh 4d": 0.55}}, "structure": {"cell": {"a": 3.011, "c": 9.007}, "sites": [["V", "1a", 0, 0, 0], ["V", "2g", 0, 0, 0.3293], ["Ru", "2h", 0.5, 0.5, 0.1641], ["Rh", "1d", 0.5, 0.5, 0.5]], "relaxed_in": "r²SCAN", "starting_structure": "a calculated one from the Alexandria database"}, "ground_state": {"method": "r²SCAN", "program": "our DFT code", "energy_above_hull_meV_per_atom": 64, "magnetic_order": "ferromagnetic"}, "notes_on_the_results": {"notes": ["Within 1.5 eV of the Fermi level the density of states, per eV and atom and averaged over about 0.1 eV, is highest (2.20) at +1.40 eV. Within 1.5 eV of the Fermi level it is lowest (0.34) at −1.00 eV."]}, "run_times": {"this_property": ["Our DFT code, r²SCAN single point with density of states (6 atoms, 576 k-points, 3,872-point k-mesh for the density of states, spin-polarised): 31 s on 16 vCPUs (AMD EPYC)."]}}